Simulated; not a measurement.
{"formula": "CaIrVO6", "space_group": "C2/c", "property": "magnetic ordering temperature, exchange couplings and magnons", "method": {"name": "r²SCAN fit to collinear orders' energies, with a classical Monte Carlo", "program": "The DFT code and UppASD 6.0.2", "known_error": "On insulators in our tests, it came within a quarter of the measured ordering temperature for 8 of 17, and was mostly too high."}, "notes": ["These values belong to the calculated collinear order, which may well not be the real one, and another order would have others.", "The couplings are from the energies of collinear orders, with the relaxed crystal held. 28 runs were made, in cells of up to 72 atoms. The k-meshes have 24 to 54 points.", "The model leaves out anisotropy, which can hold a collinear order against a small gain.", "The Curie–Weiss temperature is much rougher than an ordering temperature, and can have the wrong sign where couplings compete.", "A coupling's neighbours are the number of such pairs that an atom of its first site has, on average.", "With the same couplings, quantum spins S would have mean-field and Curie–Weiss temperatures (S + 1)/S times as large as these classical ones.", "The values leave out spin–orbit coupling.", "The remaining notes are on the crystal's structure and ground state.", "With spin–orbit coupling a gap in r²SCAN is usually too narrow, so it needn't be nearer the real one than the gap without.", "The magnetic orders were compared without spin–orbit coupling, which is strong on Ir, and can change which is lowest.", "r²SCAN can choose the wrong magnetic order, or give one to a crystal that really has none."], "caution": "Some of these results are doubtful; see the notes after them.", "values": {"neel_temperature_K": null, "mean_field_temperature_K": null, "curie_weiss_temperature_K": -40, "model_keeps_the_order": false, "magnon_bandwidth_meV": null, "mean_spins_with_what_they_induce_μB": {"Ir": 2.0}, "chief_couplings": [{"pair": "Ir–Ir", "distance_Å": 4.97, "neighbours": 2, "spins": "opposed", "J_meV": -6.63}, {"pair": "Ir–Ir", "distance_Å": 4.97, "neighbours": 2, "spins": "parallel", "J_meV": 1.52}, {"pair": "Ir–Ir", "distance_Å": 4.97, "neighbours": 2, "spins": "opposed", "J_meV": 1.46}, {"pair": "Ir–Ir", "distance_Å": 5.85, "neighbours": 1, "spins": "parallel", "J_meV": -0.65}, {"pair": "Ir–Ir", "distance_Å": 5.85, "neighbours": 1, "spins": "parallel", "J_meV": -0.64}, {"pair": "Ir–Ir", "distance_Å": 6.04, "neighbours": 1, "spins": "opposed", "J_meV": -0.71}, {"pair": "Ir–Ir", "distance_Å": 6.04, "neighbours": 1, "spins": "opposed", "J_meV": -0.56}, {"pair": "Ir–Ir", "distance_Å": 7.55, "neighbours": 1, "spins": "opposed", "J_meV": -0.29}, {"pair": "Ir–Ir", "distance_Å": 7.83, "neighbours": 1, "spins": "parallel", "J_meV": -0.27}, {"pair": "Ir–Ir", "distance_Å": 9.02, "neighbours": 1, "spins": "opposed", "J_meV": 0.16}]}, "structure": {"cell": {"a": 4.964, "b": 8.633, "c": 10.358, "beta": 92.41}, "sites": [["Ca", "4a", 0, 0, 0], ["Ir", "4e", 0, 0.3394, 0.25], ["V", "4e", 0, 0.64, 0.25], ["O", "8f", 0.1285, 0.4931, 0.6339], ["O", "8f", 0.172, 0.1799, 0.6527], ["O", "8f", 0.1855, 0.1765, 0.153]], "relaxed_in": "r²SCAN", "starting_structure": "a calculated one from the Alexandria database"}, "ground_state": {"method": "r²SCAN", "program": "dft", "energy_above_hull_meV_per_atom": 123, "magnetic_order": "antiferromagnetic"}, "notes_on_the_results": {"notes": ["They are fitted to E = −Σ J e·e over pairs of unit vectors, so a positive J favours parallel spins. There are 16 couplings, out to 9.0 Å, which take in those of longer bonds. Of the couplings, 6 are too small to tell from none, and taken as none. The fit has no separate term for 4 bonds within that reach, the shortest at 7.82 Å, so their couplings are either missing or taken in by others. The fit misses the energies by 0.11 meV per spin, where those energies span 18 meV per spin. One of the orders lies 0.40 meV per spin below the calculated order.", "All of one atom's couplings add up to: Ir +13.2 meV. In such a sum each counts as positive where it favours this order. In the model, parallel spins lie 12 meV per spin above this order, with the structure held.", "Cooled in UppASD, the model ends in another collinear order, 0.37 meV per spin below this order. That gain is 5.3% of the cooled state's energy. In that state the Ir–Ir pairs at 5.85 Å that are parallel in this order have a mean cosine of 0.00, and the Ir–Ir pairs at 6.04 Å that are opposed in this order have a mean cosine of 0.00.", "In a classical Monte Carlo (UppASD) the cooled state orders at 14 K, against 54 K in mean field. Since that state isn't the collinear order that was calculated, neither of its temperatures is given as a value. In one direction the order has next to no stiffness, so the Monte Carlo's figure depends much on the shape of the sample that was simulated, and isn't given as a value.", "The remaining notes are on the crystal's structure and ground state.", "The crystal's relaxation began in space group P-31c with 18 atoms in the primitive cell, and didn't keep that symmetry.", "The pattern of the opposed spins is in doubt, since the order that was lowest in rougher runs seems to lack a change of structure by which the ground state gained.", "Against the structure on which the magnetic orders were first compared, the lowest one's relaxation strains the crystal by up to 2.3% and shifts atoms by up to 0.23 Å.", "The ground state's band edges weren't searched for again with spin–orbit coupling, so its gap with that may be too wide.", "Without a U, the gap in r²SCAN of a compound with moments on an open d shell can be several times too narrow."]}, "run_times": {"this_property": ["r²SCAN single point, 28 runs (spin-polarised): from 22 s (36 atoms, 54 k-points) to 69 s (72 atoms, 36 k-points) on 16 vCPUs (AMD EPYC), summing to 21 min.", "UppASD, classical Heisenberg Monte Carlo temperature scan with the model's ground state (4 spins and 26 couplings per cell, supercells of some thousands of spins): 47 s on 16 vCPUs (AMD EPYC).", "Together these used 5.8 vCPU-hours."]}}